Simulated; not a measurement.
{"property": "adsorption energy", "adsorbate": "B2H6", "adsorbate_name": "diborane", "adsorbate_formula": "H6B2", "surface": "α-cristobalite SiO₂(101) with 4.9 single silanols per nm²", "series": ["Adsorption of B2H6 on hydroxylated crystalline oxides, changing the oxide", "Adsorption of B2H6 on hydroxylated SiO₂, changing its form and face", "Adsorption of B2H6 on the metals, nitrides and oxides that meet in selective deposition, changing the surface", "Adsorption of B2H6 on α-cristobalite SiO₂(101), changing how the surface is ended"], "definition": "The energy of the slab with one adsorbate, less those of the relaxed clean slab and the free adsorbate, so that a negative one means binding. It has no zero-point, thermal or spin–orbit term.", "method": "Plane-wave PAW DFT, with a dipole correction and Gaussian smearing of 0.01 eV, extrapolated to none. r²SCAN+rVV10 relaxed the slabs at a cutoff of 570 eV with the Γ point. rev-vdW-DF2, RPBE-D3, HSE06-D3 and ωB97M-V are self-consistent single points on those structures, at 510 eV (570 for ωB97M-V). D3 is the dftd3 library's, with zero damping for RPBE and Becke–Johnson damping for HSE06. The free adsorbate is in a box, at Γ. The DFT code's cutoffs are the middle of a smooth edge, and its single points have its search for lower electronic states. The slab's runs have no spin, and that with the adsorbate was tested for a magnetic state.", "slab": "The slab was cut from the bulk crystal, with two sheets of tetrahedra. Its lowest layers are held at the bulk's places, and their cut bonds are capped with H. Its top was annealed with the learned potential PET-MAD-S 1.6, and r²SCAN+rVV10 then chose among several forms. Its cell has 64 O, 32 Si and 16 H, and one adsorbate on one side, which is 0.61 per nm².", "search": "The learned potential PET-MAD with D3 proposed poses from 80 starts and 48 further moves. DFT took a few steps in 10 trials, and went on to relax 4. The search was for the whole molecule, and didn't look for its reactions, whose products may lie much lower. Starts were put in contact, so a barrier may lie between the gas and a structure here.", "known_errors": "Against 14 measured energies of small molecules on hydroxylated silica, r²SCAN+rVV10 failed our check. It missed them by 0.51 eV on average (95% of their mean), mostly binding too strongly, and changes between like cases by 0.30 eV (326%). The other methods' errors in the energies were 83% in rev-vdW-DF2, 78% in RPBE-D3, 101% in HSE06-D3 and 93% in ωB97M-V. All but one of those cases set a powder against the best site of a small patch of glass, which has deep hollows and strained Si. They leave out additions across a Si–O bond, by a rule made after the first results. On quartz, the one crystal, r²SCAN+rVV10's error was 5%. None of those adsorbates had B. In 76 adsorptions of molecules on silicon and, less often, its oxide and nitride, mostly weak ones, the mean differences from our values corrected to CCSD(T) were 8% (0.05 eV) for r²SCAN+rVV10, 10% for rev-vdW-DF2, 12% for ωB97M-V, 15% for RPBE-D3 and 17% for HSE06-D3. In 70 random cases, two searches that were at least as thorough as this one differed by over 0.05 eV in five (by up to 1.2 eV, or about 50%), and in a sixth only one of them found a minimum with the molecule whole. So a lower structure is missed in a few per cent or more. In 25 cases, 1.3 to 2 times the area moved the energy by 0.02 eV on average (1%), and 0.19 at most. In 27 cases on nine crystalline faces, a slab half as thick again moved it by 0.01 eV on average (1%) and 0.08 at most, but on rutile TiO₂(110) the thickness moved it by up to 0.3 eV (12%).", "adsorption_energy_eV": {"r²SCAN+rVV10": -0.29, "rev-vdW-DF2": -0.26, "RPBE-D3": -0.25, "HSE06-D3": -0.32, "ωB97M-V": -0.3}, "agreement": "The 5 functionals agree on the sign. They span 0.07 eV, or 24% of r²SCAN+rVV10's value.", "in_r²SCAN+rVV10": {"geometry": {"about": "A bond here is a distance within 0.4 Å of the sum of two covalent radii, or 0.3 Å with H.", "binding": "No atom of it is within bonding distance of the surface, and it has no ordinary hydrogen bond.", "pair_that_comes_nearest_to_a_bond_ang": {"adsorbate H to surface H": 2.12}, "height_of_its_lowest_B_over_the_outermost_O_ang": 1.47, "its_most_changed_bonds_free_and_adsorbed_ang": {"B–H": [[1.313, 1.325], [1.313, 1.322], [1.313, 1.306], [1.313, 1.308]]}, "largest_move_in_the_slab_but_for_H_ang": {"O": 0.16}, "shortest_distance_to_its_periodic_images_ang": 9.6}, "parts_of_the_energy_eV": {"straining_the_slab": 0.03, "straining_the_adsorbate": 0.0, "joining_the_two_in_those_shapes": -0.32}, "rVV10's_term_within_the_whole_eV": -0.15, "bader_charges_e": {"net_on_the_adsorbate's_atoms": 0.01}, "dipole_of_the_free_adsorbate_debye": 0.0, "shift_of_the_vacuum_level_on_adsorption_eV": -0.12, "structure": {"about": "In Å, from the slab's nearest atom, with z along the outward normal.", "cell_ang": [[12.857, 0.0, 0.0], [-2.052, 12.692, 0.0], [0.0, 0.0, 29.0]], "adsorbate": ["B 2.40 0.68 0.91", "H 2.11 -0.20 0.17", "H 3.28 0.23 1.76", "H 1.57 1.30 1.50", "B 4.09 1.08 1.14", "H 4.37 1.95 1.89", "H 3.18 1.52 0.28", "H 4.91 0.45 0.55"], "nearest_atoms_of_the_slab": ["H 0.00 0.00 0.00", "O 2.00 -1.34 -2.34", "O 5.17 3.18 -0.88", "O 3.39 2.14 -2.57", "O -0.73 0.37 -0.51", "O 4.59 -1.21 -1.89", "O 2.99 -2.95 -0.58", "H 6.07 3.12 -0.53", "Si 3.32 -2.21 -1.99", "O 0.87 2.01 -1.89", "O 5.77 1.13 -2.49", "Si 4.95 2.51 -2.35", "H 0.63 -3.18 -0.52", "Si -0.40 1.01 -1.96", "Si 5.65 -0.44 -2.84", "Si 1.93 2.76 -2.85", "H 3.33 -3.84 -0.45"]}}, "orbital_levels_from_the_vacuum_eV": {"about": "A thin slab's edges differ from a thick crystal's, and may be those of either face. An empty level within 1.2 eV of the vacuum is left out.", "r²SCAN+rVV10": {"clean_slab_over_the_whole_zone": {"highest_filled": -8.31, "lowest_empty": -1.59}, "free_adsorbate": {"highest_filled": -8.14, "lowest_empty": -1.6}, "with_the_adsorbate_on_the_mesh": {"highest_filled": -8.11, "lowest_empty": -1.66, "shares_of_those_on_the_adsorbate": [0.03, 0.92]}}, "HSE06": {"clean_slab_over_the_whole_zone": {"highest_filled": -9.17, "lowest_empty": -1.4}, "free_adsorbate": {"highest_filled": -8.85, "lowest_empty": -1.37}, "with_the_adsorbate_on_the_mesh": {"highest_filled": -8.89, "lowest_empty": -1.34, "shares_of_those_on_the_adsorbate": [0.91, 0.83]}}}, "runs_below": "They are those on the slab with its adsorbate, and any that ran out of memory. The references' had like inputs, and are left out with their warnings. The first steps were stopped after six on purpose, which the DFT code can call a failure.", "run_times": ["search for poses with the learned potential PET-MAD-S 1.6.0 and D3 (120 atoms): 1,435 s on 16 vCPUs (AMD EPYC).", "r²SCAN+rVV10 first steps from several poses in the DFT code, 3 runs (120 atoms): 139 to 404 s each on 8 vCPUs (AMD EPYC).", "r²SCAN+rVV10 relaxation, 3 runs (120 atoms): 43 to 149 s each on 8 vCPUs (AMD EPYC).", "r²SCAN+rVV10 single point, 2 runs (120 atoms): 107 to 179 s each on 8 vCPUs (AMD EPYC).", "rev-vdW-DF2 and RPBE single points (120 atoms): 42 s on 8 vCPUs (AMD EPYC).", "HSE06 single point (120 atoms): 18 s on one H200.", "ωB97M-V single point (120 atoms): 26 s on one H200."]}